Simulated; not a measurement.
{"formula": "Ca2Mg(PO4)2·2H2O", "space_group": "P-1", "property": "point defect", "of": {"defect": "Li on Ca's site"}, "method": {"name": "HSE06 supercell at one k-point, with the atoms held where r²SCAN left them after a search in PBEsol, and corrected for its size", "program": "VASP 6.6.1, with our DFT code for the band gap and the permittivities, and pydefect 0.10.1 for the correction", "known_error": "Only two deep acceptors' levels were checked, which were 0.06 and 0.13 eV deeper than measured; it binds localised holes less deeply than our study in r²SCAN, by up to 2 eV in the widest gaps."}, "notes": ["Charges from +1 to −1 were calculated, in a supercell of 95 atoms whose images lie 10.1 Å apart. There, at one mean-value k-point, away from Γ, VASP relaxed nine defect structures with PBEsol, and then, with r²SCAN, the best at each charge that the defect held. A relaxation stops, often at its first step in the second functional, once it is predicted to gain under 4 meV more in the first or 8 meV in the second, and that gain is counted. One that runs out of steps may have up to 50 meV left. The size correction (after Kumagai and Oba) uses a static permittivity of 7.0 to 9.0 by axis.", "Only the nearest neighbours are listed, so longer bonds may be left out.", "The remaining notes are on the crystal's structure and ground state.", "The gap in r²SCAN is typically 20 to 30% too narrow, by our tests."], "caution": "Some of these results are doubtful; see the notes after them.", "structure": {"cell": {"a": 5.438, "b": 5.718, "c": 6.779, "alpha": 107.44, "beta": 97.22, "gamma": 108.65}, "sites": [["Ca", "2i", 0.3479, 0.6987, 0.2391], ["Mg", "1a", 0, 0, 0], ["H", "2i", 0.0803, 0.1698, 0.6831], ["H", "2i", 0.1457, 0.1231, 0.3974], ["P", "2i", 0.3359, 0.6658, 0.7559], ["O", "2i", 0.0686, 0.9497, 0.2779], ["O", "2i", 0.1063, 0.666, 0.8719], ["O", "2i", 0.2799, 0.3769, 0.6144], ["O", "2i", 0.3655, 0.8425, 0.6244], ["O", "2i", 0.4038, 0.2543, 0.0713]], "relaxed_in": "r²SCAN", "starting_structure": "a measured one from the Crystallography Open Database"}, "values": {"host_band_gap_eV": 7.47, "stable_charges": [0, -1], "further_charges_may_be_stable": true, "transition_levels": [{"charges": "0/-1", "above_valence_band_eV": 0.85, "below_conduction_band_eV": 6.63}]}, "ground_state": {"method": "r²SCAN", "program": "our DFT code", "energy_above_hull_meV_per_atom": 0, "magnetic_order": "none"}, "notes_on_the_results": {"notes": ["VASP then ran HSE06 on two of the defect's structures and on the perfect cell, with the atoms held. Those are the states that were stable in r²SCAN or might become so, and the hybrid hasn't tested any other charge. The valence-band top is the perfect cell's highest level, moved by r²SCAN's step from its k-point to the true top, and the gap of 7.5 eV is HSE06's by our DFT code.", "As the Fermi level rises through the gap, the defect's charge goes from 0 to −1. (0/−1) lies 0.85 eV above the valence-band top and 6.63 eV below the conduction-band bottom. No positive state was found to be stable in the gap (but no starting structure put a second hole into the first one's distortion).", "Counting from the valence-band top, the study from r²SCAN's energies, in the same gap, has (0/−1) at 1.82 eV. That study's energy at a charge of 0 isn't plain r²SCAN's, whose self-interaction tends to spread a carrier. The trapped hole's energy is taken from its orbital, as calculated in the same structure without that carrier.", "At a charge of −1, it has 4 O at 2.00 to 2.12 Å and 1 H at 2.50 Å, where Ca had 8 O at 2.36 to 2.67 Å and 1 H at 2.73 Å (of which 4 O are now 3.16 to 3.31 Å away), and lies 0.7 Å off the site. At a charge of 0, with one unpaired electron and 89% of the atoms' spin on two O, it has 4 O at 1.98 to 2.20 Å and 1 H at 2.41 Å, where Ca had 8 O at 2.36 to 2.67 Å and 1 H at 2.73 Å (of which 4 O are now 3.07 to 3.32 Å away), and lies 0.7 Å off the site.", "With self-interaction taken out, the study in r²SCAN traps a hole 1.82 eV from the valence-band top, at a charge of 0. Methods can differ by half an eV or more on such a carrier, even on one structure.", "HSE06 often makes so wide a gap too narrow, by a few tenths of an eV or, in the widest, by over 2 eV, so levels may lie further from one edge or both than is given, and one just inside the true gap may be missed."]}, "run_times": {"this_property": ["Our DFT code, r²SCAN single point (19 atoms, 60 k-points): 15 s on 4 vCPUs (Intel Xeon).", "Our DFT code, HSE06 single point with band energies (19 atoms, 36 k-points, bands at 1 k-point): 45 s on 16 vCPUs (Intel Xeon).", "Our DFT code, r²SCAN single point with band energies (19 atoms, 120 k-points, bands at 4 k-points): 6 s on 16 vCPUs (Intel Xeon).", "Our DFT code, r²SCAN DFPT Γ-point phonons, permittivity and Born charges with their ground state (19 atoms, 60 k-points, further k-points of its own for the field's response): 32 s on 16 vCPUs (AMD EPYC).", "pydefect, finite-size charge corrections, 20 runs: 2 to 5 s each on 4 vCPUs, summing to 62 s.", "Its runs, timed or not, include those on the perfect crystal, and the semilocal search for the defect's structures."]}}